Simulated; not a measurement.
{"formula": "ThOsH6", "space_group": "R-3m", "property": "effective masses", "method": {"name": "r²SCAN without spin–orbit coupling or phonons, as the bare bands' conductivity masses, averaged over each edge's carriers at 300 K", "program": "The DFT code and BoltzTraP2 26.3.1", "known_error": "We have no test on the bands of thorium, whose masses depend strongly on the functional."}, "notes": ["A carrier's mass is the harmonic mean over directions.", "The distance to the next band is the least at one k-point, among the states within 0.1 eV of the edge.", "In reality an actinide's 5f bands are much changed by spin–orbit coupling and by correlation, which are left out, so the figures for any edge that is made of them are only a rough guide.", "Coordinates of k are in the reciprocal axes of the conventional cell.", "The remaining notes are on the crystal's structure and ground state.", "The gap in r²SCAN is typically 20 to 30% too narrow, by our tests."], "values": {"electron_mass_mₑ": 1.0, "electron_masses_by_direction_mₑ": {"in the ab plane": 1.1, "along c": 0.9}, "electron_density_of_states_mass_mₑ": 3.9, "effective_density_of_conduction_states_at_300_K_per_cm3": 1.9e+20, "conduction_bottom_at": "near k = (0, 0.27, 0.07)", "distance_to_the_next_conduction_band_eV": 0.92, "hole_mass_mₑ": 2.6, "hole_masses_by_direction_mₑ": {"in the ab plane": 2.1, "along c": 4.0}, "hole_density_of_states_mass_mₑ": 12, "effective_density_of_valence_states_at_300_K_per_cm3": 1e+21, "valence_top_at": "near k = (0.34, 0, 1.4)", "distance_to_the_next_valence_band_eV": 0.29}, "structure": {"cell": {"a": 4.546, "c": 11.63}, "sites": [["Th", "3a", 0, 0, 0], ["Os", "3b", 0, 0, 0.5], ["H", "18h", 0.1533, 0.8467, 0.2447]], "relaxed_in": "r²SCAN", "starting_structure": "a calculated one from the Alexandria database"}, "ground_state": {"method": "r²SCAN", "program": "dft", "energy_above_hull_meV_per_atom": 0, "magnetic_order": "none"}, "run_times": {"this_property": ["r²SCAN single point with band energies, 6 runs (8 atoms, 5×5×5 k-mesh): from 4 s (bands at 2 k-points) to 8 s (bands at 320 k-points) on 4 vCPUs, summing to 38 s.", "BoltzTraP2, band interpolation and Boltzmann transport (8 atoms, 3 bands, 590 irreducible k-points): 12 s on 4 vCPUs (AMD EPYC).", "Together these used 3.3 vCPU-minutes."]}}